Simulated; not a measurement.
{"formula": "Mg2Cu6Ga5", "space_group": "Pm-3", "property": "orbital make-up of the electronic states", "method": {"name": "r²SCAN, with Löwdin's projections of the states", "program": "our DFT code", "known_error": "In our tests on 61 crystals, our DFT code and VASP agreed within 0.05 eV on a centre and 1 point on a share nine times in ten, but another choice of orbitals often changes a share by 10 to 60% of itself, and typically moves a centre by 0.1 eV, or by 0.3 for an early metal's d and 0.7 for a metal's p."}, "notes": ["Our DFT code projects the states on free atoms' orbitals, made orthogonal by Löwdin's method, and our own script averages over energy, so counts and shares are approximate.", "A shell's centre is the mean energy of the middle 80% of its filled states, over all its element's atoms, and its marks are the means around their 10% and 90% points. Its count includes its share of the bonds, so a formally empty shell has one too.", "Energies are from the Fermi level, and states are counted down to −12 eV, or −17 for Ga 4s and Ga 4p. A shell may have gaps between its marks, so its centre is a mean and needn't be a level. Weight in a distant band can pull a mark far out, and the centre too.", "Densities of states are of both spins, and are converged to about 5%, except beside narrow peaks and in dips. Those at the Fermi level are averaged over about 0.1 eV, so beside a steep edge they take in its tail.", "The rest of the states lies in shells that aren't named, such as most elements' outer s, or in no orbital, as between the atoms. Most metals' empty p shells aren't projected on, so their neighbours' counts and shares take in part of that weight."], "structure": {"cell": {"a": 8.201}, "sites": [["Mg", "6f", 0.3186, 0, 0.5], ["Cu", "6e", 0.2247, 0, 0], ["Cu", "12k", 0.5, 0.2428, 0.3356], ["Ga", "1b", 0.5, 0.5, 0.5], ["Ga", "6g", 0.1633, 0.5, 0], ["Ga", "8i", 0.218, 0.218, 0.218]], "relaxed_in": "r²SCAN", "starting_structure": "a calculated one from the Materials Project"}, "values": {"filled_shells": {"Cu 3d": {"electrons_per_atom": 9.7, "centre_eV": -3.63, "lower_mark_eV": -4.8, "upper_mark_eV": -2.6}, "Ga 4s": {"electrons_per_atom": 1.3, "centre_eV": -6.8, "lower_mark_eV": -10.1, "upper_mark_eV": -1.6}, "Ga 4p": {"electrons_per_atom": 2.7, "centre_eV": -3.87, "lower_mark_eV": -8.1, "upper_mark_eV": -0.8}}, "states_at_the_fermi_level_per_eV_per_atom": 0.24, "mean_states_per_eV_per_atom_in_ranges_from_the_fermi_level": {"−1.5 to 0 eV": 0.32, "−0.3 to 0 eV": 0.28, "0 to 0.3 eV": 0.22, "0 to 1.5 eV": 0.21}, "shares_at_the_fermi_level_percent": {"Ga 4p": 49, "Cu 3d": 14, "Ga 4s": 10, "the rest": 27}, "states_at_the_fermi_level_per_eV_per_atom_of_its_element": {"Cu 3d": 0.076, "Ga 4s": 0.063, "Ga 4p": 0.31}}, "ground_state": {"method": "r²SCAN", "program": "our DFT code", "energy_above_hull_meV_per_atom": 0, "magnetic_order": "none"}, "notes_on_the_results": {"notes": ["Within 1.5 eV of the Fermi level the density of states, per eV and atom and averaged over about 0.1 eV, is highest (0.42) at −1.40 eV. Within 1.5 eV of the Fermi level it is lowest (0.13) at +0.70 eV."]}, "run_times": {"this_property": ["Our DFT code, r²SCAN single point with density of states (39 atoms, 5×5×5 k-mesh, 8×8×8 k-mesh for the density of states): 1.9 min on 16 vCPUs (AMD EPYC)."]}}